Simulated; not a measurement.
{"formula": "Sr4CuFe3O12", "space_group": "Im-3m", "property": "relaxed structure and formation energy", "method": {"name": "r²SCAN+U (U = 2.5 eV on Fe)", "program": "dft", "known_error": "On oxides and halides with a U in our tests, it missed measured formation enthalpies by 0.03 eV per atom and volumes by 1% on average. Its competing phases and elements may have used any of our builds. Put on one zero, their energies agreed within 0.13 meV per atom in nine of ten, but about one magnetic run in fifty ended in another state."}, "notes": ["A learned potential took the relaxation's first steps, and DFT finished it. No distortion of lower symmetry was looked for, except any that an order of spins or orbitals brings, so the crystal may be unstable against one.", "The hull is built from a list of measured and predicted phases of these elements, in the same method. Most of those were relaxed by a learned potential and then loosely by DFT, which in a few left the potential's cell as it was.", "The energies of the metals with a U, and of O₂, F₂ and Cl₂, each have a shift that is fitted to measured formation enthalpies.", "The states at the Fermi level are averaged over about 0.1 eV.", "A label such as O1 counts that element's sites, in the structure's order.", "The formation energy is relative to fcc Sr (ferromagnetic in r²SCAN, unlike the real metal; the moments lower that metal by about 8 meV per Sr atom), fcc Cu, Fe's fitted energy and O₂'s fitted energy.", "Our list of phases has no other structure of this formula, so none was compared.", "r²SCAN binds monovalent Cu in oxides too weakly against divalent Cu and the metal, by about 0.1 eV for each Cu atom in our test against measurement. So it makes Cu₂O unstable against CuO and Cu, though the real one is stable.", "r²SCAN+U can choose the wrong magnetic order, or give one to a crystal that really has none."], "caution": "Some of these results are doubtful; see the notes after them.", "values": {"formation_energy_eV_per_atom": -2.075, "energy_above_hull_meV_per_atom": 39, "band_gap_eV": 0.0, "states_at_fermi_level_per_eV_per_atom": 0.28, "unenhanced_sommerfeld_coefficient_mJ_per_K2_per_mol_of_atoms": 0.66, "density_g_per_cm3": 5.68, "volume_Å3_per_atom": 11.31, "magnetic_order": "ferrimagnetic", "kind_of_order_is_decided_in_this_method": true, "net_moment_μB_per_formula_unit": 10.55, "dimensions_of_bonding": 3, "is_polar": false, "nearest_neighbours_Å": {"Fe–O": 1.87, "Cu–O": 1.96, "Sr–O": 2.71}, "neighbours": {"Sr": "12 O at 2.71 Å [SrO₁₂ cuboctahedron]", "Cu": "6 O at 1.96 Å [CuO₆ octahedron]", "Fe": "6 O (2 at 1.87 and 4 at 1.92 Å) [FeO₆ octahedron]", "O1": "2 Fe at 1.92 Å (180° apart) and 4 Sr at 2.71 Å", "O2": "1 Fe at 1.87 Å, 1 Cu at 1.96 Å (Fe–O–Cu 180°) and 4 Sr at 2.71 Å"}, "shortest_distances_of_other_pairs_Å": {"Sr–Cu": 3.32, "Sr–Fe": 3.32, "Sr–Sr": 3.84, "Cu–Fe": 3.84, "Fe–Fe": 3.84}, "lowest_mixture_of_other_formulas": [{"formula": "SrFeO3", "space_group": "Pm-3m", "share_of_atoms": 0.75, "formation_energy_eV_per_atom": -2.236, "structure_is_from": "the Materials Project"}, {"formula": "SrCu2O4", "space_group": "I4_1/a", "share_of_atoms": 0.175, "formation_energy_eV_per_atom": -1.552, "structure_is_by_analogy": true}, {"formula": "SrO2", "space_group": "C2/c", "share_of_atoms": 0.075, "formation_energy_eV_per_atom": -2.196, "structure_is_from": "OQMD"}], "energy_above_that_mixture_meV_per_atom": 39}, "structure": {"cell": {"a": 7.676}, "sites": [["Sr", "8c", 0.25, 0.25, 0.25], ["Cu", "2a", 0, 0, 0], ["Fe", "6b", 0, 0.5, 0.5], ["O", "12d", 0.25, 0, 0.5], ["O", "12e", 0.2558, 0, 0]], "relaxed_in": "r²SCAN+U (U = 2.5 eV on Fe)", "before_relaxation": {"source": "a calculated one from the Alexandria database", "space_group": "Im-3m", "cell": {"a": 7.812}, "sites": [["Sr", "8c", 0.25, 0.25, 0.25], ["Cu", "2a", 0, 0, 0], ["Fe", "6b", 0, 0.5, 0.5], ["O", "12d", 0.25, 0, 0.5], ["O", "12e", 0.2507, 0, 0]]}}, "notes_on_the_results": {"notes": ["Through its 12 O, Sr shares faces with 6 Sr, 2 Cu and 6 Fe, and corners with 12 Sr. Through its 6 O, Cu shares faces with 8 Sr, and corners with 6 Fe. Through its 6 O, Fe shares faces with 8 Sr, and corners with 2 Cu and 4 Fe (Fe–O–Fe 180°).", "The SrO₂ in the mixture lies 9 meV per atom below a measured form, which is in space group I4/mmm (COD 1010114).", "The relaxed crystal is itself among the listed phases, one from Alexandria.", "Occupations of the d shells' natural orbitals, out of 1 for each spin, with U = 2.5 eV on Fe: Fe, majority 1.00 × 3, 0.84, 0.82 and minority 0.37, 0.29, 0.19 × 2, 0.18.", "The electrons with a U may settle in several states, and this is the lowest that a search found in this cell.", "The crystal comes out as a metal with its U, which suits insulators: a U favours moments, and an order of charges or orbitals that would open a gap can be missed."]}, "run_times": {"relaxation_and_ground_state": ["The learned potential PET-OMat, first guess at the structure, which DFT may not use (20 atoms): 11 s on 4 vCPUs (AMD EPYC).", "r²SCAN+U single point, 18 runs (20 atoms, spin-polarised): from 9 s (3×3×3 k-mesh, light settings) to 25 s (4×4×4 k-mesh) on 4 vCPUs (AMD EPYC), summing to 4.7 min.", "r²SCAN+U single point, 7 runs (spin-polarised): from 12 s (40 atoms, 54 k-points, light settings) to 1.8 min (40 atoms, 256 k-points) on 16 vCPUs (AMD EPYC), summing to 4.2 min.", "r²SCAN+U search for the lowest filling of the orbitals, 2 runs (20 atoms, 3×3×3 k-mesh, spin-polarised, light settings): 13 s to 3.1 min each on 4 vCPUs (AMD EPYC).", "r²SCAN+U relaxation, 3 runs (spin-polarised): from 21 s (20 atoms, 6×6×6 k-mesh, 7 steps) to 87 s (40 atoms, 96 k-points, 6 steps) on 16 vCPUs (AMD EPYC), summing to 2.2 min.", "r²SCAN+U single point, 2 runs (20 atoms, 5×5×5 k-mesh, light settings): 8 s and 2.1 min (spin-polarised) on 4 vCPUs (AMD EPYC).", "r²SCAN+U single point (40 atoms, 54 k-points, spin-polarised, light settings): 2.8 min on 16 vCPUs (AMD EPYC).", "r²SCAN+U single point with band energies (20 atoms, 8×8×8 k-mesh, bands at 50 k-points, spin-polarised): 22 s on 16 vCPUs (AMD EPYC).", "Together these used 3.2 vCPU-hours."]}}